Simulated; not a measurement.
{"formula": "CaMgIn2Cl6", "space_group": "R-3", "property": "refractive index and optical absorption", "method": {"name": "r²SCAN+rVV10 by independent particles, moved to HSE06's gap, without excitons, local fields, phonons or spin–orbit coupling", "program": "dft", "known_error": "In our tests on 54 crystals with direct gaps over 1.2 eV, it missed the refractive index measured below the gap by 3% on average, while Abbe numbers were about a quarter too high, and absorption near the edge was often only half the measured."}, "notes": ["The onsets rest on HSE06's gap, which is too narrow in such halides, and leave out excitons, which lower a real edge and so take back part of that error. In our tests on five, that gap lay from 1.5 eV under the measured edge of absorption to 0.3 above it.", "Coordinates of k are in the reciprocal axes of the conventional cell.", "The remaining notes are on the crystal's structure and ground state.", "The gap of a halide in r²SCAN+rVV10 is typically 25 to 35% too narrow, by our tests."], "caution": "The crystal's structure or ground state is in some doubt; see the notes after the results.", "values": {"refractive_index_at_long_wavelengths": 1.93, "electronic_permittivity": 3.73, "refractive_index_at_589_nm": 1.99, "refractive_index_at_589_nm_by_polarisation": {"across c": 2.0, "along c": 1.99}, "birefringence_at_long_wavelengths": 0.009, "birefringence_at_589_nm": 0.006, "abbe_number": 21, "onset_of_direct_absorption_at_1_per_μm_eV": 4.41, "onset_above_band_gap_eV": 0.0, "onset_of_direct_absorption_at_10_per_μm_eV": 4.53, "direct_absorption_at_589_nm_per_μm": 0, "efficiency_of_an_ideal_solar_cell_0.5_μm_thick_by_direct_absorption_percent": 0.0}, "structure": {"cell": {"a": 7.302, "c": 17.171}, "sites": [["Ca", "3a", 0, 0, 0], ["Mg", "3b", 0, 0, 0.5], ["In", "6c", 0, 0, 0.2637], ["Cl", "18f", 0.0206, 0.4463, 0.2502]], "relaxed_in": "r²SCAN+rVV10", "starting_structure": "a calculated one from the Alexandria database"}, "ground_state": {"method": "r²SCAN+rVV10", "program": "dft", "energy_above_hull_meV_per_atom": 24, "magnetic_order": "none"}, "notes_on_the_results": {"notes": ["Every transition is moved up by 0.57 eV, which makes the least direct gap 4.41 eV, as in HSE06. That is also its band gap.", "The transition across r²SCAN+rVV10's least direct gap, at the zone-boundary point k = (0, 0.5, 1), is allowed: its Kane energy 2|p|²/m is 2.81 eV, as a mean over polarisations (2.4 across c and 3.6 along c).", "Up to 11 eV, the mean ε₂, smoothed by 0.1 eV, has peaks of 4.3 at 5.2 eV, 4.8 at 6.9 eV and 3.4 at 10.3 eV.", "The remaining notes are on the crystal's structure and ground state.", "The crystal's relaxation moved far from the starting structure.", "The crystal's relaxation began in space group R3 with 10 atoms in the primitive cell, and ended within 0.03 Å of the higher symmetry of space group R-3."]}, "run_times": {"this_property": ["HSE06 single point with band energies (10 atoms, 3×3×3 k-mesh, bands at 3 k-points): 23 s on 16 vCPUs (Intel Xeon).", "r²SCAN+rVV10 single point with independent-particle optics (10 atoms, 4×4×4 k-mesh, 97 bands, k·p interpolation between the k-points): 49 s on 4 vCPUs (Intel Xeon).", "r²SCAN+rVV10 single point with independent-particle optics (10 atoms, 4×4×4 k-mesh, 1 k-point for the optics, 29 empty bands): 45 s on 4 vCPUs (Intel Xeon).", "Together these used 12 vCPU-minutes."]}}